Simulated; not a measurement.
{"formula": "CuH", "space_group": "P6_3mc", "property": "the thermal expansion, the Grüneisen parameter, and the volume and bulk modulus when warm", "method": {"name": "quasi-harmonic phonons, starting from the crystal as relaxed in r²SCAN", "program": "The DFT code; the learned potential PET-OMAD; the learned potential PET-MAD; the learned potential PET-OMat", "settings": {"functional": "PBEsol", "axes": false}, "run_in": "PBEsol", "by_quantity": ["bulk modulus: PBEsol, Reuss's bound at 300 K, on the crystal relaxed again in that", "Grüneisen parameter: PBEsol, quasi-harmonic to first order, at 300 K, on the crystal relaxed again in that", "heat capacity: PBEsol, quasi-harmonic to first order, at constant pressure, with the electrons' part, if any, at 300 K, on the crystal relaxed again in that", "linear thermal expansion: PBEsol, quasi-harmonic to first order, at 300 K, on the crystal relaxed again in that; a mean over directions", "mean linear thermal expansion: PBEsol, quasi-harmonic to first order, on the crystal relaxed again in that; a mean over directions"], "in_general": "Phonons at a few wavevectors are calculated with the crystal pulled and pushed, after relaxing it in the chosen functional. Grüneisen's relation gives the expansion, at the volume of 0 K. Further anharmonicity and magnetic disorder are left out. For 50 simple crystals at 300 K, PBEsol and r²SCAN were typically 5–10% off measurement, and one time in ten a quarter off (Adachi, 2009; Corruccini and Gniewek, 1961; others). The DFT code gives the forces and stresses. Our own scripts take the compliance and the phonons by finite differences, and sum over the modes. Learned potentials, on structures that they relaxed, usually guide the choice of wavevectors and swelling.", "caveats": ["Learned potentials only chose its wavevectors and screened its stability.", "Here the full approximation takes each frequency as a straight line in the strain. In our test on seven cubic crystals, a fifth to a third of its rise over the first-order value came from that simplification.", "This first-order formula was chosen here over the full quasi-harmonic one because it matched measured expansions better, and this crystal may have been among those compared."]}, "caution": "Some of these results are doubtful; see the notes after them.", "values": {"mean_linear_thermal_expansion_at_300_K_by_PBEsol_in_10⁻⁶/K": 14.2, "mean_linear_thermal_expansion_from_300_to_1000_K_by_PBEsol_in_10⁻⁶/K": 18.9, "mean_Grüneisen_parameter_at_300_K_by_PBEsol": 1.68, "thermal_pressure_coefficient_at_300_K_by_PBEsol_in_MPa/K": 4.93, "Reuss_bulk_modulus_at_300_K_by_PBEsol_in_GPa": "111.3 (and 127.6 at 0 K without vibrations)", "heat_capacity_at_constant_pressure_at_300_K_by_PBEsol_in_J/(K·mol_of_atoms)": 14.3, "volume_at_300_K_with_vibrations_by_PBEsol_in_Å³_per_atom": "7.98 (and 7.70 without them)", "mean_linear_thermal_expansion_at_300_K_in_the_full_quasi-harmonic_approximation_by_PBEsol_in_10⁻⁶/K": 15.5, "share_of_the_positive_part_of_the_expansion_at_300_K_that_modes_with_a_negative_Grüneisen_parameter_cancel_by_PBEsol_in_%": 0}, "structure": {"cell": {"a": 2.83, "c": 4.539}, "sites": [["Cu", "2b", "1/3", "2/3", 0], ["H", "2b", "1/3", "2/3", 0.3802]], "relaxed_in": "r²SCAN", "starting_structure": "a measured one from the Crystallography Open Database"}, "notes_on_the_results": {"notes": ["Thermal expansion, quasi-harmonic to first order, in the DFT code with PBEsol, after relaxing the crystal again in that method, to 7.70 Å³ per atom. The phonons are frozen waves at 4 special wavevectors, in supercells of up to 16 atoms, with the crystal pulled and pushed by up to 0.8%. As a check, another set that samples the zone more coarsely (4 special wavevectors, in supercells of up to 16 atoms) gives a mean coefficient of 14.3 × 10⁻⁶/K and a mean Grüneisen parameter of 1.69. Both sets were chosen by the learned potential PET-MAD, which gives 18.0 × 10⁻⁶/K for the mean coefficient, on a structure that the potential relaxed and DFT didn't.", "At 300 K the mean linear coefficient is 14.2 × 10⁻⁶/K. The mean coefficient is 10.8 at 100 K, 12.6 at 200 K, 16.1 at 400 K, 17.7 at 500 K, 19.9 at 700 K and 21.5 at 1000 K, and averages 18.9 from 300 to 1000 K. By 1300 K its mean length has changed by over 1.7%, beyond which this first-order theory isn't trusted. At face value, and if the crystal stays solid, it gives 22.3 at 1300 K. The modes and the stiffness are kept as at 0 K, so a real crystal's coefficient usually rises further when hot.", "At 300 K the coefficient is the mean Grüneisen parameter, 1.68, times the heat capacity, 2.94 J/(K cm³), over three times the bulk modulus, 115.5 GPa by Reuss's bound, all at the volume that zero-point motion gives at 0 K. The first two multiply to the thermal pressure coefficient, by which the pressure rises at fixed volume: 4.93 MPa/K. The full quasi-harmonic approximation, which lets the crystal soften as it swells, gives 15.5 × 10⁻⁶/K, and in insulators tends to overshoot. Here the full approximation takes each frequency as a straight line in the strain. In our test on seven cubic crystals, a fifth to a third of its rise over the first-order value came from that simplification.", "The lower half of the modes, at 96 cm⁻¹ on average and with 99% of their kinetic energy on Cu, have a Grüneisen parameter of 1.72, and add 12.7 × 10⁻⁶/K to the mean coefficient. For the upper half (1102 cm⁻¹, 99% on H) those are 1.40 and 1.5. In the coarser set of wavevectors the parameters differ from these by up to 0.01, and the frequencies by up to 1%. No mode at these wavevectors has a negative Grüneisen parameter.", "Zero-point motion changes the static crystal's volume by +2.70%, and warming to 300 K by a further +0.95%, which makes 7.98 Å³ per atom. That takes the bulk modulus from the static crystal's 127.6 GPa to 111.3. The heat capacity at 300 K is 14.0 J/(K·mol of atoms) at constant volume, and 14.3 at constant pressure.", "The calculated modes' frequencies follow, in cm⁻¹ at the volume of 0 K, with each one's Grüneisen parameter under an even pressure in brackets. At q = (0, 0, 1/4), which stands for 6.2% of the zone: 2 × 40 (0.72), 77 (2.02), 2 × 86 (1.13), 143 (2.38), 2 × 1015 (1.67), 1015 (1.38), 2 × 1090 (1.44), 1139 (1.21). At q = (1/4, 0, 1/4), which stands for 37.5% of the zone: 46 (3.36), 62 (0.92), 62 (0.89), 80 (1.10), 134 (2.08), 165 (2.04), 1019 (1.44), 1047 (1.58), 1095 (1.36), 1106 (1.42), 1111 (1.41), 1152 (1.29). At q = (1/2, 0, 1/4), which stands for 18.8% of the zone: 60 (2.23), 76 (1.12), 77 (1.42), 81 (0.81), 156 (2.25), 172 (2.16), 1047 (1.37), 1087 (1.48), 1091 (1.29), 1127 (1.38), 1172 (1.34), 1182 (1.30). At q = (1/4, 1/4, 1/4), which stands for 37.5% of the zone: 54 (2.44), 55 (1.76), 68 (1.64), 80 (0.96), 163 (2.00), 173 (1.97), 1041 (1.40), 1073 (1.38), 1108 (1.40), 1136 (1.36), 1156 (1.34), 1173 (1.32). Here q is in the reciprocal axes of the conventional cell.", "In DFT the crystal is stable at the wavevectors that were calculated, near the volume that zero-point motion gives it. It is stable throughout the zone in the learned potential PET-MAD, on a structure that the potential relaxed and DFT didn't. But in the learned potentials PET-OMAD and PET-OMat, which relax the structure in place of DFT, the crystal gives way to a deformation that keeps its symmetry in PET-OMAD, and has an imaginary mode of 12i cm⁻¹ at rest or under a slight strain in PET-OMat. None of the distortions that DFT tried, frozen in with nothing relaxed, lowers its energy noticeably. If it has a very soft mode after all, DFT's wavevectors miss what that adds. Left out are defects, melting and other changes of phase, and any anharmonicity beyond the modes' shift with strain."], "on_the_method": {"caveats": ["In DFT the crystal is stable at the wavevectors that were calculated, near the volume that zero-point motion gives it. It is stable throughout the zone in the learned potential PET-MAD, on a structure that the potential relaxed and DFT didn't. But in the learned potentials PET-OMAD and PET-OMat, which relax the structure in place of DFT, the crystal gives way to a deformation that keeps its symmetry in PET-OMAD, and has an imaginary mode of 12i cm⁻¹ at rest or under a slight strain in PET-OMat."]}}, "run_times": {"this_calculation": ["PBEsol single point, 21 runs: from 2 s (4 atoms, 320 k-points) to 22 s (16 atoms, 507 k-points) on 4 vCPUs (AMD EPYC), summing to 1.9 min.", "PBEsol single point, 68 runs (16 atoms): from 9 s to 32 s (both of those: 420 k-points) on 16 vCPUs, summing to 16 min.", "PBEsol relaxation (4 atoms, 700 k-points, 6 steps): 3 s on 4 vCPUs (AMD EPYC).", "The learned potential PET-OMAD, relaxation and elastic constants (4 atoms): 9 s on 4 vCPUs (AMD EPYC).", "The learned potential PET-MAD, relaxation, and quasi-harmonic phonons in supercells (4-atom unit cell): 53 s on 4 vCPUs (AMD EPYC).", "The learned potential PET-OMat, relaxation, and quasi-harmonic phonons in supercells (4-atom unit cell): 37 s on 4 vCPUs (AMD EPYC).", "The learned potential PET-MAD, search for soft phonons and shears in small supercells, with nothing relaxed (4-atom unit cell, 17 irreducible q-points): 27 s on 4 vCPUs (AMD EPYC).", "The learned potential PET-OMat, search for soft phonons and shears in small supercells, with nothing relaxed (4-atom unit cell, 17 irreducible q-points): 25 s on 4 vCPUs (AMD EPYC).", "Together these used 4.4 vCPU-hours."]}}